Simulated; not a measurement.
{"formula": "KBrF6", "space_group": "R-3m", "property": "lattice thermal conductivity", "of": {"temperature_K": 300}, "method": {"name": "harmonic phonons by finite displacements in r²SCAN", "program": "Our DFT code for the forces and phonopy 4.13 for the interpolation, with our own scripts for the force constants and sums", "known_error": "In our tests of r²SCAN, 11 of 136 crystals with a measured structure had an imaginary mode, and in 7 crystals whose lowest mode was at 20i to 73i cm⁻¹, VASP's lay within 9 cm⁻¹ of it."}, "notes": ["The remaining notes are on the crystal's structure and ground state.", "The gap of a halide in r²SCAN is typically 25 to 35% too narrow, by our tests."], "caution": "Some of these results are doubtful; see the notes after them.", "structure": {"cell": {"a": 7.581, "c": 7.284}, "sites": [["K", "3a", 0, 0, 0], ["Br", "3b", 0, 0, 0.5], ["F", "18h", 0.1149, 0.8851, 0.6538]], "relaxed_in": "r²SCAN", "starting_structure": "a calculated one from the Materials Cloud three-dimensional crystals database, as copied in the data set Massive Atomic Diversity"}, "values": {"conductivity_W_per_m_K": null}, "ground_state": {"method": "r²SCAN", "program": "our DFT code", "energy_above_hull_meV_per_atom": 0, "magnetic_order": "none"}, "notes_on_the_results": {"notes": ["No conductivity was calculated, since the Boltzmann equation needs every phonon to be real.", "There are imaginary modes at 1 of the 6 wavevectors that were calculated. The lowest calculated mode is 42i cm⁻¹ at Γ. It has 100% of its kinetic energy on F, and moves the atoms mostly perpendicular to c. F moves furthest. So the crystal would distort at 0 K, unless zero-point motion prevents it. Heat can make such a structure stable, which harmonic phonons can't show."]}, "run_times": {"this_property": ["Our DFT code, r²SCAN single point, 28 runs: from 10 s (8 atoms, 128 k-points) to 23 s (16 atoms, 64 k-points) on 4 vCPUs (AMD EPYC), summing to 8.2 min.", "Our DFT code, r²SCAN single point, 11 runs (32 atoms, 32 k-points): 13 to 20 s each on 16 vCPUs (AMD EPYC), summing to 3.0 min.", "Our DFT code, r²SCAN DFPT permittivity and Born charges with their ground state (8 atoms, 100 k-points, further k-points of its own for the field's response): 17 s on 4 vCPUs (AMD EPYC).", "phonopy, phonon spectrum and thermal properties from given force constants (8 atoms): 2 s on 4 vCPUs (Intel Xeon).", "phonopy, phonon density of states from given force constants (8 atoms): 1 s on 4 vCPUs (Intel Xeon).", "Together these used 82 vCPU-minutes."]}}